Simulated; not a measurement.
{"formula": "SnS2", "space_group": "Fd-3m", "property": "point defect", "of": {"defect": "Nb on Sn's site"}, "method": {"name": "DD-RSH-CAM supercell at one k-point, with the atoms held where r²SCAN left them after a search in PBEsol, and corrected for its size", "program": "VASP 6.6.1, with our DFT code for the band gap and the permittivities, and pydefect 0.10.1 for the correction", "known_error": "Seventeen donors' levels were 0.19 eV from measured ones on average, but the six deeper than 0.1 eV were 0.4 off and the worst 1.7."}, "notes": ["Each charge's spin was chosen at a k-point that splits degenerate levels, and in PBEsol unless another came close there, so a higher one may be the true one. Only the nearest neighbours are listed, so longer bonds may be left out.", "The remaining notes are on the crystal's structure and ground state.", "The gap in r²SCAN is typically 20 to 30% too narrow, by our tests."], "caution": "Some of these results are doubtful; see the notes after them.", "values": {"host_band_gap_eV": 2.51, "stable_charges": [1, 0, -1], "further_charges_may_be_stable": true, "transition_levels": [{"charges": "+1/0", "above_valence_band_eV": 1.41, "below_conduction_band_eV": 1.1}, {"charges": "0/-1", "above_valence_band_eV": 1.83, "below_conduction_band_eV": 0.68}]}, "structure": {"origin_choice": 2, "cell": {"a": 10.44}, "sites": [["Sn", "16c", 0, 0, 0], ["S", "32e", 0.2469, 0.2469, 0.2469]], "relaxed_in": "r²SCAN", "starting_structure": "a calculated one from the Materials Project"}, "ground_state": {"method": "r²SCAN", "program": "our DFT code", "energy_above_hull_meV_per_atom": 0, "magnetic_order": "none"}, "notes_on_the_results": {"notes": ["Charges from +2 to −3 were calculated, in a supercell of 48 atoms whose images lie 10.4 Å apart. There, at one mean-value k-point, away from Γ, VASP relaxed 24 defect structures with PBEsol, and then, with r²SCAN, the best at each charge that the defect held. A relaxation stops, often at its first step in the second functional, once it is predicted to gain under 4 meV more in the first or 8 meV in the second, and that gain is counted. One that runs out of steps may have up to 50 meV left. The size correction (after Kumagai and Oba) uses a static permittivity of 12.6.", "VASP then ran DD-RSH-CAM on seven of the defect's structures and on the perfect cell, with the atoms held. Those are the states that were stable in r²SCAN or might become so, with any other spin that lay lowest in PBEsol but that neither of the two could hold, and the hybrid hasn't tested any other charge. The valence-band top is the perfect cell's highest level, moved by r²SCAN's step from its k-point to the true top, and the gap of 2.5 eV is DD-RSH-CAM's by our DFT code. These values leave out spin–orbit coupling, which hardly changes the ground state's gap. DD-RSH-CAM's share of exact exchange falls from 100% at short range to 16% at long range, which is the inverse of the crystal's electronic permittivity, and is half way between at 0.4 Å.", "A charge of +2 isn't counted, since in r²SCAN the last carrier at +2 lies on the host, and is repelled by the defect.", "As the Fermi level rises through the gap, the defect's charge seems to go from +2 to +1, then 0, then −1. (+2/+1) isn't settled, and came out 0.25 eV above the valence-band top and 2.26 eV below the conduction-band bottom. (+1/0) lies 1.41 eV above the valence-band top and 1.10 eV below the conduction-band bottom. (0/−1) lies 1.83 eV above the valence-band top and 0.68 eV below the conduction-band bottom.", "Counting from the valence-band top, the study from r²SCAN's energies, in HSE06's gap of 2.1 eV, has (+2/+1) at 0.09 eV; (+1/0) at 1.36 eV; (0/−1) at 1.68 eV. That puts (+2/+1) 1.99 eV, (+1/0) 0.72 eV and (0/−1) 0.40 eV below HSE06's conduction-band bottom. Not all of that study's levels are settled.", "At a charge of +1, it has 6 S at 2.33 to 2.76 Å, where Sn had 6 S at 2.58 Å, and lies 0.4 Å off the site. At a charge of 0, with one unpaired electron and 69% of the atoms' spin on one Nb, it has 6 S at 2.37 to 2.72 Å, where Sn had 6 S at 2.58 Å, and lies 0.3 Å off the site. At a charge of +2, with one unpaired electron and 74% of the atoms' spin on two S, it has 6 S at 2.35 to 2.69 Å, where Sn had 6 S at 2.58 Å, and lies 0.5 Å off the site. At a charge of −1, with two unpaired electrons and 65% of the atoms' spin on one Nb, it has 6 S at 2.53 Å, where Sn had 6 S at 2.58 Å.", "Where Nb has a partly filled d or f shell, its levels are less sure, since its structures and spins come from semilocal functionals, and a hybrid too can misplace such a shell. That near the valence-band top, and at so high a charge, (+2/+1) may not lie in the gap at all, given the error of the correction for the cell's size.", "Another form of this crystal is 4 meV per atom lower, so this one may be unstable to a distortion that this supercell can't hold."]}, "run_times": {"this_property": ["Our DFT code, r²SCAN DFPT permittivity and Born charges with their ground state (12 atoms, 4×4×4 k-mesh, further k-points of its own for the field's response): 22 s on 4 vCPUs (AMD EPYC 9R45).", "Our DFT code, RPA@r²SCAN dielectric matrix at one q-point with its ground state (12 atoms, 4 k-points, 1,187 empty bands, 150 eV screening cutoff): 24 s on 16 vCPUs (AMD EPYC).", "Our DFT code, DD-RSH-CAM single point (12 atoms, 3×3×3 k-mesh): 17 s on 16 vCPUs (AMD EPYC).", "Our DFT code, DD-RSH-CAM's screened stand-in single point with band energies (12 atoms, 3×3×3 k-mesh, bands at 1 k-point): 29 s on 16 vCPUs (AMD EPYC).", "Our DFT code, HSE06 single point (12 atoms, 3×3×3 k-mesh): 15 s on 16 vCPUs (AMD EPYC).", "Our DFT code, HSE06 single point with band energies (12 atoms, 3×3×3 k-mesh, bands at 1 k-point): 16 s on 16 vCPUs (AMD EPYC).", "Our DFT code, r²SCAN single point with band energies (12 atoms, 4×4×4 k-mesh, bands at 4 k-points): 7 s on 4 vCPUs (Intel Xeon 6975P-C).", "Our DFT code, r²SCAN DFPT Γ-point phonons, permittivity and Born charges with their ground state (12 atoms, 4×4×4 k-mesh, further k-points of its own for the field's response): 62 s on 4 vCPUs (Intel Xeon 6975P-C).", "pydefect, finite-size charge corrections, 44 runs: 2 to 4 s each on 4 vCPUs, summing to 1.8 min.", "Its runs, timed or not, include those on the perfect crystal, and the semilocal search for the defect's structures."]}}